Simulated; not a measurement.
{"formula": "BaAgCrSe3", "space_group": "P2_1/m", "property": "phonon spectrum", "method": {"name": "harmonic phonons by finite displacements in r²SCAN", "program": "The DFT code for the forces and phonopy 4.13 for the interpolation, with our own scripts for the force constants and sums", "known_error": "In our tests of r²SCAN on magnetic insulators, mostly with a U, the highest optical frequency at Γ, without any longitudinal shift, was typically 1% from the measured one and at worst 35% (17 crystals), and the entropy, which lacks the spins' part, up to 22% too low (4)."}, "notes": ["The force constants are from frozen waves at 8 distinct wavevectors, on a superlattice that is at least 8 Å across.", "The sums over the modes are given whether or not the crystal survives to each temperature, and leave out anharmonicity, thermal expansion and the spins' part.", "An instability between the calculated wavevectors could be missed, as could a weak one to a uniform strain.", "The Debye temperature is that of a Debye spectrum with the same mean frequency, and can lie far from the usual one, which rests on the sound waves.", "Wavevectors q are in the reciprocal axes of the conventional cell.", "The remaining notes are on the crystal's structure and ground state.", "r²SCAN can choose the wrong magnetic order, or give one to a crystal that really has none."], "caution": "Some of these results are doubtful; see the notes after them.", "structure": {"cell": {"a": 7.901, "b": 4.066, "c": 9.537, "beta": 108.36}, "sites": [["Ag", "2e", 0.0837, 0.25, 0.0969], ["Ba", "2e", 0.2321, 0.25, 0.7718], ["Cr", "2e", 0.672, 0.25, 0.6456], ["Se", "2e", 0.1173, 0.25, 0.3773], ["Se", "2e", 0.5412, 0.25, 0.3702], ["Se", "2e", 0.7127, 0.25, 0.9387]], "relaxed_in": "r²SCAN", "starting_structure": "a calculated one from the Open Quantum Materials Database"}, "values": {"has_imaginary_modes": false, "highest_frequency_cm-1": 257, "optical_frequencies_at_gamma_cm-1": [44, 50, 51, 65, 68, 74, 82, 84, 88, 90, 96, 100, 105, 112, 123, 128, 131, 132, 138, 138, 139, 152, 157, 167, 170, 181, 182, 182, 194, 216, 232, 244, 248], "frequencies_at_zone_boundary_cm-1": {"q = (1/2, 0, 1/2)": [24, 38, 42, 47, 60, 61, 62, 65, 71, 72, 85, 91, 93, 94, 98, 99, 114, 129, 130, 132, 133, 139, 140, 146, 149, 156, 167, 173, 179, 181, 186, 195, 215, 238, 246, 253], "q = (0, 0, 1/2)": [30, 31, 35, 38, 50, 57, 62, 65, 73, 80, 81, 82, 95, 100, 100, 102, 109, 123, 128, 133, 138, 139, 142, 147, 153, 157, 169, 173, 178, 182, 182, 194, 219, 232, 246, 257], "q = (1/2, 0, 0)": [38, 39, 42, 48, 55, 60, 64, 68, 69, 72, 78, 90, 91, 92, 101, 107, 107, 124, 129, 130, 135, 136, 140, 153, 154, 156, 167, 176, 177, 181, 183, 195, 217, 238, 242, 251], "q = (0, 1/2, 0)": [38, 38, 53, 53, 60, 60, 74, 74, 92, 92, 101, 101, 107, 107, 117, 117, 123, 123, 128, 128, 145, 145, 157, 157, 168, 168, 170, 170, 174, 174, 188, 188, 213, 213, 243, 243], "q = (1/2, 1/2, 0)": [39, 39, 54, 54, 60, 60, 75, 75, 89, 89, 102, 102, 108, 108, 118, 118, 121, 121, 135, 135, 144, 144, 154, 154, 168, 168, 171, 171, 174, 174, 187, 187, 211, 211, 242, 242], "q = (0, 1/2, 1/2)": [39, 39, 50, 50, 62, 62, 74, 74, 92, 92, 98, 98, 114, 114, 116, 116, 118, 118, 130, 130, 147, 147, 156, 156, 167, 167, 170, 170, 174, 174, 188, 188, 213, 213, 244, 244], "q = (1/2, 1/2, 1/2)": [40, 40, 52, 52, 60, 60, 76, 76, 91, 91, 98, 98, 111, 111, 116, 116, 124, 124, 130, 130, 144, 144, 157, 157, 167, 167, 170, 170, 174, 174, 187, 187, 211, 211, 243, 243]}, "dispersion_cm-1": {"(ζ, 0, 0)": {"ζ = 0": [0, 0, 0, 44, 50, 51, 65, 68, 74, 82, 84, 88, 90, 96, 100, 105, 112, 123, 128, 131, 132, 137, 138, 139, 152, 157, 167, 170, 181, 182, 182, 194, 216, 232, 244, 248], "ζ = 1/4*": [24, 26, 34, 47, 51, 52, 66, 67, 71, 81, 82, 88, 89, 96, 98, 106, 110, 126, 127, 128, 135, 138, 139, 143, 155, 157, 167, 172, 180, 181, 182, 194, 217, 235, 243, 250], "ζ = 1/2": [38, 39, 42, 48, 55, 60, 64, 68, 69, 72, 78, 90, 91, 92, 101, 107, 107, 124, 129, 130, 135, 136, 140, 153, 154, 156, 167, 176, 177, 181, 183, 195, 217, 238, 242, 251]}, "(0, ζ, 0)": {"ζ = 0": [0, 0, 0, 44, 50, 51, 65, 68, 74, 82, 84, 88, 90, 96, 100, 105, 112, 123, 128, 131, 132, 137, 138, 139, 152, 157, 167, 170, 181, 182, 182, 194, 216, 232, 244, 248], "ζ = 1/4*": [37, 40, 45, 53, 55, 63, 74, 76, 77, 87, 91, 93, 97, 98, 103, 112, 115, 125, 130, 130, 136, 148, 150, 152, 154, 161, 162, 172, 174, 177, 193, 199, 210, 216, 241, 245], "ζ = 1/2": [38, 38, 53, 53, 60, 60, 74, 74, 92, 92, 101, 101, 107, 107, 117, 117, 123, 123, 128, 128, 145, 145, 157, 157, 168, 168, 170, 170, 174, 174, 188, 188, 213, 213, 243, 243]}, "(0, 0, ζ)": {"ζ = 0": [0, 0, 0, 44, 50, 51, 65, 68, 74, 82, 84, 88, 90, 96, 100, 105, 112, 123, 128, 131, 132, 137, 138, 139, 152, 157, 167, 170, 181, 182, 182, 194, 216, 232, 244, 248], "ζ = 1/4*": [17, 20, 34, 40, 47, 51, 65, 65, 74, 78, 83, 89, 93, 98, 100, 103, 111, 123, 128, 131, 136, 138, 139, 144, 153, 157, 168, 171, 180, 182, 182, 194, 217, 232, 245, 252], "ζ = 1/2": [30, 31, 35, 38, 50, 57, 62, 65, 73, 80, 81, 82, 95, 100, 100, 102, 109, 123, 128, 133, 138, 139, 142, 147, 153, 157, 169, 173, 178, 182, 182, 194, 219, 232, 246, 257]}}, "density_of_states": {"bin_width_cm-1": 20, "percent_of_modes": [0, 4, 11, 9, 12, 10, 13, 11, 13, 6, 4, 1, 5]}, "mean_frequency_cm-1": 128, "mean_frequency_by_element_cm-1": {"Ag": 92, "Ba": 81, "Cr": 190, "Se": 135}, "debye_temperature_of_the_mean_frequency_K": 245, "widest_gap_cm-1": 7, "branch_groups": [{"branches": 32, "range_cm-1": [0, 200], "kinetic_energy_percent": {"Se": 53, "Ag": 19, "Ba": 19}}, {"branches": 4, "range_cm-1": [207, 257], "kinetic_energy_percent": {"Cr": 74, "Se": 25}}], "zero_point_energy_meV_per_atom": 23.8, "vibrational_free_energy_meV_per_atom": {"50 K": 23, "100 K": 17, "200 K": -8, "298 K": -45, "600 K": -201, "1000 K": -468}, "vibrational_entropy_J_per_K_mol_atoms": {"50 K": 6.2, "100 K": 16.4, "200 K": 31.1, "298 K": 40.5, "600 K": 57.6, "1000 K": 70.2}, "isochoric_heat_capacity_J_per_K_mol_atoms": {"50 K": 10.5, "100 K": 18.6, "200 K": 23.0, "298 K": 24.0, "600 K": 24.7, "1000 K": 24.9}, "isochoric_specific_heat_at_298_K_J_per_g_K": 0.27, "mean_on_site_force_constant_N_per_m": {"Ag": 69, "Ba": 60, "Cr": 120, "Se": 94}, "rms_displacement_along_one_axis_at_298_K_Å": null, "rms_displacement_along_one_axis_at_0_K_Å": null, "rms_displacement_by_axis_at_298_K_Å": null}, "ground_state": {"method": "r²SCAN", "program": "dft", "energy_above_hull_meV_per_atom": 52, "magnetic_order": "antiferromagnetic", "kind_of_order_is_decided_in_this_method": false}, "notes_on_the_results": {"notes": ["No Born charges could be had, so the LO–TO splitting is left out near Γ, and the top of each band of modes may be too low. So may the highest frequency, and any gap between the bands may be too wide or not be real.", "No mode is imaginary at the wavevectors that were calculated. Between them the interpolation dips to 10i cm⁻¹ in a few modes, which is probably its own error. Calculated directly at q = (1/5, 0, −1/5), where it gave 10i, the lowest mode is 13 cm⁻¹.", "The zone's boundary is listed only where a wave doubles the cell. The softest mode there has 49% of its kinetic energy on Se, 27% on Ag, 12% on Cr and 11% on Ba.", "The displacements are unsettled and may be far off, and the sums at 50 to 200 K are less sure than the rest, since they rest on the longest waves, which the interpolation makes too soft.", "The forces are those of its calculated antiferromagnetic order at 0 K.", "The dispersion's lines are in the reciprocal axes of the conventional cell, and run from Γ up to the wave that doubles the primitive cell. A point with * is interpolated, which is least sure for the lowest branches, and can make a real mode imaginary. On a superlattice under 10 Å across, a low mode with * can be off by half or more, as one was in our test of HfVGe. Here the interpolation may well make the lowest modes too soft. Without the LO–TO splitting, its longitudinal modes may be too low at ζ = 0, and any interpolated point is less sure.", "The remaining notes are on the crystal's structure and ground state.", "The magnetic order is undecided, since the lowest states are too close to rank with confidence.", "The gap depends on the order: in r²SCAN and on the same k-points, another state, with a net moment of 3.0 μB per formula unit, has a gap that is 0.11 eV narrower.", "Without a U, the gap in r²SCAN of a compound with moments on an open d shell can be several times too narrow."]}, "run_times": {"this_property": ["r²SCAN single point, 98 runs (spin-polarised): from 51 s (24 atoms, 100 k-points) to 10 min (48 atoms, 60 k-points) on 16 vCPUs (AMD EPYC), summing to 4.3 h.", "r²SCAN single point, 12 runs (120 atoms, 20 k-points, spin-polarised): 3.3 to 5.5 min each on 32 vCPUs (AMD EPYC), summing to 53 min.", "PBEsol+U single point, 12 runs (24 atoms, spin-polarised): from 13 s (15 k-points, light settings) to 41 s (18 k-points) on 4 vCPUs (AMD EPYC), summing to 5.5 min.", "PBEsol+U single point, 2 runs (24 atoms, spin-polarised): 20 s (72 k-points) and 30 s (96 k-points) on 16 vCPUs (AMD EPYC).", "PBEsol+U search for the lowest filling of the orbitals, 2 runs (24 atoms, 6 k-points, spin-polarised, light settings): 20 to 28 s each on 4 vCPUs (AMD EPYC).", "PBEsol+U relaxation (24 atoms, 30 k-points, spin-polarised, 5 steps): 26 s on 16 vCPUs (AMD EPYC).", "PBEsol+U single point with band energies, 2 runs (24 atoms, 72 k-points, spin-polarised): 21 s (bands at 22 k-points) and 76 s (bands at 100 k-points) on 16 vCPUs (AMD EPYC).", "phonopy, phonon spectrum and thermal properties from given force constants (12 atoms): 3 s on 4 vCPUs (AMD EPYC).", "phonopy, phonon density of states from given force constants (12 atoms): 2 s on 4 vCPUs (AMD EPYC).", "phonopy, phonon dispersion from given force constants (12 atoms): 3 s on 4 vCPUs (AMD EPYC).", "Together these used 98 vCPU-hours."]}}